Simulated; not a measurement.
{"formula": "Ca2RhIr3Sb4", "space_group": "P-4m2", "property": "Bader charges", "method": {"name": "r²SCAN, with Bader's analysis of the density", "program": "our DFT code", "known_error": "In our tests on over 100 crystals, our DFT code's and VASP's mean charges of an element differed by 0.01 e in the median, and by about 0.3 e at most, in perchlorates, where our DFT code's match a calculation with all the electrons."}, "notes": ["Sites are numbered by element in the order of the structure's list, and are given only where an element's atoms differ by 0.05 e or more.", "A Bader charge is not an oxidation state: in a salt it's usually smaller, and in an alloy it also counts how the atoms share the space.", "Our own script averages the atoms' charges, and gives any maximum of the density on a bond between two like atoms of a non-metal or metalloid to those atoms.", "Electrons between the atoms, as in an electride, count as an atom's unless the density has a maximum there.", "The values leave out spin–orbit coupling."], "caution": "The crystal's structure or ground state is in some doubt; see the notes after the results.", "structure": {"cell": {"a": 4.489, "c": 10.615}, "sites": [["Ca", "2g", 0, 0.5, 0.2459], ["Rh", "1a", 0, 0, 0], ["Ir", "1b", 0.5, 0.5, 0], ["Ir", "2g", 0, 0.5, 0.6258], ["Sb", "1c", 0.5, 0.5, 0.5], ["Sb", "1d", 0, 0, 0.5], ["Sb", "2g", 0, 0.5, 0.8686]], "relaxed_in": "r²SCAN", "starting_structure": "a calculated one from the Alexandria database"}, "values": {"mean_charges_e": {"Ca": 1.46, "Rh": -0.57, "Ir": -1.23, "Sb": 0.34}, "charges_of_unlike_sites_e": {"Ir1": -0.98, "Ir2": -1.36, "Sb1": 0.45, "Sb2": 0.45, "Sb3": 0.22}, "mean_basin_volumes_Å3": {"Ca": 14.3, "Rh": 21.2, "Ir": 25.7, "Sb": 21.8}}, "ground_state": {"method": "r²SCAN", "program": "our DFT code", "energy_above_hull_meV_per_atom": 60, "magnetic_order": "ferromagnetic", "kind_of_order_is_decided_in_this_method": false}, "notes_on_the_results": {"notes": ["The remaining notes are on the crystal's structure and ground state.", "The magnetic order is undecided, since the lowest states are too close to rank with confidence. DFT often gives a metal weak moments that the real one lacks, so this one's may not be real."]}, "run_times": {"this_property": ["Our DFT code, r²SCAN single point with Bader charges (10 atoms, 512 k-points, spin-polarised): 55 s on 16 vCPUs (AMD EPYC)."]}}